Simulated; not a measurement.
{"formula": "TlAgTeO3", "space_group": "Iba2", "property": "core-level binding energy in X-ray photoemission", "of": {"line": "O 1s"}, "method": {"name": "HSE06 without the valence electrons' spin–orbit coupling, with a core electron taken out of one atom in a supercell of 48 atoms, and the valence electrons relaxed (ΔSCF)", "program": "dft", "known_error": "In our tests without moments, this calculation in HSE06 missed 25 measured lines of B to Ti by 0.45 eV on average, mostly on the low side."}, "notes": ["The hole leaves the supercell charged. The DFT code adds 0.41 eV for its periodic images, with the electrons' permittivity of 5.3 to 5.5 that it gives in r²SCAN.", "Counted from the valence band's top, an energy tells as much of that top as of the atom's charge, and a spectrum that is counted from the Fermi level would lie higher.", "The sites of O are numbered as the structure lists them, and a value without a site is the mean over its atoms.", "The energies are the calculation's own, with no measured line to set their scale. In the supercell, the DFT code's search for a lower state of the electrons was off. Satellites, vibrations and surfaces are left out.", "The remaining notes are on the crystal's structure and ground state.", "r²SCAN+rVV10 puts Cu's and Ag's filled d levels too high, so such a compound's gap is typically 0.8 to 1.5 eV too narrow, and can close.", "With spin–orbit coupling a gap in r²SCAN+rVV10 is usually too narrow, so it needn't be nearer the real one than the gap without."], "caution": "The crystal's structure or ground state is in some doubt; see the notes after the results.", "structure": {"cell": {"a": 11.119, "b": 14.885, "c": 5.036}, "sites": [["Tl", "8c", 0.1172, 0.0915, 0], ["Ag", "8c", 0.1138, 0.2385, 0.4719], ["Te", "8c", 0.133, 0.3961, 0.9539], ["O", "8c", 0.1082, 0.2721, -0.0046], ["O", "8c", 0.1532, 0.3941, 0.5825], ["O", "8c", 0.2019, 0.0995, 0.536]], "relaxed_in": "r²SCAN+rVV10", "starting_structure": "a calculated one from the Materials Project"}, "values": {"binding_energy_from_the_valence_band_top_eV": 527.39, "binding_energy_from_the_valence_band_top_by_site_eV": {"O1": 527.39, "O2": 527.31, "O3": 527.48}, "counted_from": "the valence band's top"}, "ground_state": {"method": "r²SCAN+rVV10", "program": "dft", "energy_above_hull_meV_per_atom": 50, "magnetic_order": "none"}, "notes_on_the_results": {"notes": ["The same calculation in plain r²SCAN gives a mean of 528.66 eV. Part of that difference is the core's own, and alike in all of the element's crystals.", "The remaining notes are on the crystal's structure and ground state.", "The ground state's band edges weren't searched for again with spin–orbit coupling, so its gap with that may be too wide."]}, "run_times": {"this_property": ["HSE06 single point (24 atoms, 18 k-points): 49 s on 16 vCPUs (AMD EPYC).", "r²SCAN DFPT permittivity and Born charges with their ground state (24 atoms, 48 k-points, further k-points of its own for the field's response): 47 s on 16 vCPUs (AMD EPYC).", "pydefect, image-charge correction: 2 s on 4 vCPUs (AMD EPYC).", "HSE06 ΔSCF core-level binding energy from a ground state and a spin-polarised core-hole run, 3 runs (48 atoms, 9 k-points): 16 to 34 min each on 32 vCPUs (Intel Xeon), summing to 73 min.", "r²SCAN+rVV10 single point (24 atoms, 18 k-points): 37 s on 4 vCPUs (Intel Xeon).", "r²SCAN single point (24 atoms, 18 k-points): 14 s on 4 vCPUs (AMD EPYC).", "r²SCAN ΔSCF core-level binding energy from a ground state and a spin-polarised core-hole run, 3 runs (48 atoms, 9 k-points): 1.7 to 3.4 min each on 16 vCPUs (Intel Xeon), summing to 7.0 min.", "Together these used 41 vCPU-hours."]}}